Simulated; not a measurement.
{"formula": "Ni8Cu", "space_group": "I4/mmm", "property": "relaxed structure and formation energy", "method": {"name": "r²SCAN", "program": "dft", "known_error": "On magnetic metals in our tests, it missed measured formation enthalpies by 0.08 eV per atom and volumes by 2% on average. Its competing phases and elements may have used any of our builds. Put on one zero, their energies agreed within 0.13 meV per atom in nine of ten, but about one magnetic run in fifty ended in another state."}, "notes": ["A learned potential took the relaxation's first steps, and DFT finished it. No distortion of lower symmetry was looked for, except any that an order of spins or orbitals brings, so the crystal may be unstable against one.", "The hull is built from a list of measured and predicted phases of these elements, in the same method. Most of those were relaxed by a learned potential and then loosely by DFT, which in a few left the potential's cell as it was.", "In our tests the cohesive energies of 22 transition metals missed by 0.4 eV per atom on average, and a compound carries its elements' errors in proportion.", "The states at the Fermi level are averaged over about 0.1 eV.", "A label such as Ni1 counts that element's sites, in the structure's order.", "The formation energy is relative to ferromagnetic fcc Ni and fcc Cu.", "Our list of phases has no other structure of this formula, so none was compared.", "r²SCAN can give a metal moments that are too large, or that the real one lacks, and can choose the wrong order."], "values": {"formation_energy_eV_per_atom": 0.03, "energy_above_hull_meV_per_atom": 30, "cohesive_energy_eV_per_atom": 4.54, "band_gap_eV": 0.0, "states_at_fermi_level_per_eV_per_atom": 1.31, "unenhanced_sommerfeld_coefficient_mJ_per_K2_per_mol_of_atoms": 3.1, "density_g_per_cm3": 9.28, "volume_Å3_per_atom": 10.6, "magnetic_order": "ferromagnetic", "kind_of_order_is_decided_in_this_method": true, "net_moment_μB_per_formula_unit": 5.66, "dimensions_of_bonding": 3, "is_polar": false, "nearest_neighbours_Å": {"Ni–Ni": 2.43, "Ni–Cu": 2.48}, "neighbours": {"Ni1": "10 Ni at 2.43 to 2.50 Å and 2 Cu at 2.48 Å [cuboctahedron]", "Ni2": "11 Ni (7 at 2.45 and 4 at 2.47 Å) and 1 Cu at 2.48 Å [cuboctahedron]", "Cu": "12 Ni at 2.48 Å [cuboctahedron]"}, "shortest_distances_of_other_pairs_Å": {"Cu–Cu": 3.48}, "lowest_mixture_of_other_formulas": [{"formula": "Ni", "share_of_atoms": 0.889}, {"formula": "Cu", "share_of_atoms": 0.111}], "energy_above_that_mixture_meV_per_atom": 30}, "structure": {"cell": {"a": 7.401, "c": 3.483}, "sites": [["Ni", "8h", 0.3311, 0.3311, 0], ["Ni", "8i", 0.3348, 0, 0], ["Cu", "2a", 0, 0, 0]], "relaxed_in": "r²SCAN", "before_relaxation": {"source": "a calculated one from the Alexandria database", "space_group": "I4/mmm", "cell": {"a": 7.482, "c": 3.527}, "sites": [["Ni", "8h", 0.3317, 0.3317, 0], ["Ni", "8i", 0.3347, 0, 0], ["Cu", "2a", 0, 0, 0]]}}, "notes_on_the_results": {"notes": ["The relaxed crystal is itself among the listed phases, one from Alexandria."]}, "run_times": {"relaxation_and_ground_state": ["The learned potential PET-OMat, first guess at the structure, which DFT may not use (9 atoms): 9 s on 4 vCPUs (Intel Xeon).", "r²SCAN single point, 9 runs: from 12 s (9 atoms, 81 k-points, spin-polarised) to 80 s (18 atoms, 160 k-points, spin-polarised, light settings) on 4 vCPUs (Intel Xeon), summing to 5.4 min.", "r²SCAN single point, 3 runs (spin-polarised): from 8 s (18 atoms, 160 k-points, light settings) to 60 s (18 atoms, 450 k-points) on 16 vCPUs, summing to 97 s.", "r²SCAN relaxation, 2 runs (spin-polarised, 5 steps): 15 s (9 atoms, 375 k-points) and 39 s (18 atoms, 192 k-points) on 16 vCPUs (Intel Xeon).", "r²SCAN single point (9 atoms, 320 k-points, spin-polarised, light settings): 53 s on 4 vCPUs (Intel Xeon).", "r²SCAN single point, 2 runs (spin-polarised, light settings): 9 s (18 atoms, 160 k-points) and 3.0 min (9 atoms, 320 k-points) on 16 vCPUs (AMD EPYC).", "r²SCAN single point with band energies (9 atoms, 1,029 k-points, bands at 229 k-points, spin-polarised): 19 s on 16 vCPUs (Intel Xeon).", "Together these used 2.0 vCPU-hours."]}}